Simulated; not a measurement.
{"formula": "RaCe2VO5", "space_group": "Immm", "property": "refractive index and optical absorption", "method": {"name": "r²SCAN+U by independent particles, moved to HSE06's gap, without excitons, local fields, phonons or spin–orbit coupling", "program": "dft", "known_error": "We have no test on magnets, and in our tests on 54 other crystals with direct gaps over 1.2 eV, it missed the refractive index measured below the gap by 3% on average."}, "notes": ["Spin–orbit coupling, which is left out, splits a partly filled f shell, and may change the gap and this spectrum markedly.", "HSE06 can hold up moments and open a false gap in a compound that is really a metal, as many with one d electron or a mixed valence are.", "The onsets share the error of HSE06's gap. In our tests on 44 magnetic insulators of 3d metals, HSE06 missed the measured gap, mostly an edge of absorption, by 0.7 eV on average, and was usually too wide.", "The remaining notes are on the crystal's structure and ground state.", "Nearly all the compounds of Ra from which the hull is built are copies of like elements' compounds, so a missing competing phase is likelier than usual.", "In our tests on oxides, the gap in r²SCAN with a U missed measured ones by 0.5 eV on average, and was about as often too wide as too narrow.", "r²SCAN+U can choose the wrong magnetic order, or give one to a crystal that really has none."], "caution": "Some of these results are doubtful; see the notes after them.", "values": {"refractive_index_at_long_wavelengths": 2.38, "electronic_permittivity": 5.65, "refractive_index_at_589_nm": 2.54, "refractive_index_at_589_nm_by_polarisation": {"along a": 2.52, "along b": 2.29, "along c": 2.78}, "birefringence_at_long_wavelengths": 0.292, "birefringence_at_589_nm": 0.491, "abbe_number": null, "onset_of_direct_absorption_at_1_per_μm_eV": 1.29, "onset_above_band_gap_eV": 0.04, "onset_of_direct_absorption_at_10_per_μm_eV": 2.17, "direct_absorption_at_589_nm_per_μm": 9.1, "efficiency_of_an_ideal_solar_cell_0.5_μm_thick_by_direct_absorption_percent": 31.3}, "structure": {"cell": {"a": 3.994, "b": 6.021, "c": 11.66}, "sites": [["Ra", "2a", 0, 0, 0], ["Ce", "4j", 0.5, 0, 0.2955], ["V", "2c", 0.5, 0.5, 0], ["O", "2d", 0.5, 0, 0.5], ["O", "8l", 0, 0.2353, 0.356]], "relaxed_in": "r²SCAN+U (U = 1 eV on Ce and 1 eV on V)", "starting_structure": "a guess, made by putting other elements into another crystal's structure, with its cell estimated from like compounds, by learned potentials and a fit to DFT's volumes"}, "ground_state": {"method": "r²SCAN+U", "program": "dft", "energy_above_hull_meV_per_atom": 9, "magnetic_order": "antiferromagnetic"}, "notes_on_the_results": {"notes": ["Every transition is moved up by 0.76 eV, which makes the least direct gap 1.29 eV, as in HSE06. The band gap in HSE06 is 1.25 eV, and without phonons nothing is absorbed between the two.", "The transition across r²SCAN+U's least direct gap is weak: its Kane energy 2|p|²/m is 0.10 eV, as a mean over polarisations (0.15 along a, 0.00 along b and 0.16 along c). No transition at that point up to 3.0 eV higher has a mean Kane energy of 1 eV.", "Some polarisation reaches 1 per μm at 1.29 eV, and at 1.53 eV all of them do, a spread of 0.24 eV. By axis, it is first reached at 1.29 eV along a, 1.35 eV along b and 1.29 eV along c.", "Up to 8 eV, the mean ε₂, smoothed by 0.1 eV, has a peak of 2.9 at 2.5 eV.", "Light of 589 nm lies above the direct gap, so the index there is the real part of a complex one, which we haven't tested and which can change fast with the wavelength. The mean index doesn't rise from 656 nm to 486, where it is 2.51 and 2.32, so it has no Abbe number.", "Sunlight (AM1.5G) offers 37.5 mA/cm² above the band gap of 1.25 eV, of which a film 500 nm thick on a mirror, with no reflection at its front, absorbs 35.6. With only the radiative loss of a perfect absorber with that gap, a film's efficiency would be 31.3%. That is as uncertain as the absorption near the edge.", "The shift exceeds the gap that it corrects, so the strength of the absorption near the edge is uncertain. Where that absorption is strong, the index is uncertain too, even at long wavelengths. In a magnet one shift for all transitions is crude, and those within an ion's own shell, which colour many such crystals, are missing. Its magnetic order, with its orbitals, has less symmetry than the given structure, and so adds to any difference between polarisations. Domains, or warmth, would average that part out. r²SCAN+U misplaces the f levels of Ce, so the transitions from or to them are unreliable.", "The order of its spins splits polarisations that the given structure makes alike, so the spread of the onsets is unsure, and the birefringence may owe something to that order.", "The remaining notes are on the crystal's structure and ground state.", "The lowest calculated mixture of competing phases rests on the fitted energy of V, with which that metal's compounds are usually off by 0.1 eV for each of its atoms, and seldom by over 0.3. Alloys and other metal-rich compounds of V are left out in r²SCAN+U, and one of them might lower the mixture."]}, "run_times": {"this_property": ["HSE06 single point with band energies (18 atoms, 30 k-points, bands at 4 k-points, spin-polarised): 9.1 min on 32 vCPUs (Intel Xeon).", "r²SCAN+U single point with independent-particle optics, 2 runs (18 atoms, 144 k-points, spin-polarised): 2.1 min (1 k-point for the optics, 92 empty bands) and 38 min (127 empty bands, k·p interpolation between the k-points) on 16 vCPUs (Intel Xeon).", "Together these used 16 vCPU-hours."]}}